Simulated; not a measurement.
{"formula": "Sr2ZnP2", "space_group": "Ibam", "property": "dielectric response", "method": {"name": "r²SCAN perturbation theory for the field, and r²SCAN+rVV10 finite displacements for the vibrations, at 0 K", "program": "dft", "known_error": "In our tests against measurements, in r²SCAN, electronic permittivities of main-group and closed-shell compounds were typically 4% too high (65 crystals), and static ones under 20 were 4% off (85, mostly measured at room temperature)."}, "notes": ["In our tests on crystals that have gaps under 1.5 eV and no Pb or Bi, the electronic permittivity was up to 40% off.", "The indices and the reflectance, at normal incidence, hold well below the gap and above the vibrations, and the polarisability is by Clausius and Mossotti's relation. A single permittivity is a mean over directions, and the single index and the reflectance follow from the mean electronic permittivity. The principal indices are listed lowest first, and the birefringence is their spread.", "Tensors have x along a and y in the plane of a and b, and a Born tensor is that of the atom at its site's listed position, with a row for each direction of the field.", "The listed frequencies are harmonic, at Γ and transverse, with each degenerate set given once. Stability away from Γ wasn't calculated."], "caution": "Some of these results are doubtful; see the notes after them.", "structure": {"cell": {"a": 6.443, "b": 12.456, "c": 6.173}, "sites": [["Sr", "8j", 0.1912, 0.3594, 0], ["Zn", "4a", 0, 0, 0.25], ["P", "8j", 0.2089, 0.1109, 0]], "relaxed_in": "r²SCAN+rVV10", "starting_structure": "a calculated one from the Open Quantum Materials Database"}, "values": {"static_permittivity": 17.5, "electronic_permittivity": 7.94, "ionic_permittivity": 9.51, "refractive_index": 2.82, "principal_refractive_indices": [2.733, 2.762, 2.956], "birefringence": 0.223, "reflectance_below_the_gap": 0.227, "electronic_polarisability_Å3_per_formula_unit": 20.6, "static_permittivity_tensor": [[17.3, 0, 0], [0, 14.4, 0], [0, 0, 20.6]], "electronic_permittivity_tensor": [[7.47, 0, 0], [0, 7.63, 0], [0, 0, 8.74]], "born_charges_e": [{"site": "Sr", "mean": 2.41, "tensor": [[2.43, 0.49, 0], [0.07, 2.39, 0], [0, 0, 2.42]]}, {"site": "Zn", "mean": 1.66, "tensor": [[1.35, 0, 0], [0, 1.27, 0], [0, 0, 2.37]]}, {"site": "P", "mean": -3.24, "tensor": [[-3.1, -0.53, 0], [-0.54, -3.02, 0], [0, 0, -3.6]]}], "infrared_active_frequencies_cm-1": [88, 104, 129, 161, 170, 187, 196, 204, 252, 253], "permittivity_that_each_adds": [0.0, 0.19, 0.97, 2.49, 0.12, 1.03, 0.31, 2.99, 0.48, 0.93], "other_optical_frequencies_cm-1": [88, 98, 106, 109, 109, 114, 137, 146, 147, 151, 186, 201, 233, 246, 261, 283, 298], "highest_polar_longitudinal_frequency_cm-1": 309}, "ground_state": {"method": "r²SCAN+rVV10", "program": "dft", "energy_above_hull_meV_per_atom": 0, "magnetic_order": "none"}, "notes_on_the_results": {"notes": ["The least direct gap is only 1.28 eV in r²SCAN+rVV10, whose gaps are usually too narrow, so the electronic permittivity and the figures that grow with it may be too large. In our tests r²SCAN's ε∞ was 7% above measurement in GaAs, but 29% in Cu₂O, whose band edge has d states.", "Of the 9.51 that the ions add to the mean permittivity, 2.99 comes from the vibration at 204 cm⁻¹ (kinetic energy 67% P and 31% Zn), 2.49 from that at 161 cm⁻¹ (51% P and 41% Sr) and 1.03 from that at 187 cm⁻¹ (84% P and 16% Sr). The lowest vibration that adds 0.1 or more is at 104 cm⁻¹ (81% Sr and 18% Zn), and adds 0.19. The polar vibrations' mean frequency, weighted by what each adds and taken over inverse squares, is 176 cm⁻¹.", "The lowest optical vibration's kinetic energy is 86% Sr and 14% Zn, and the highest one's 100% P.", "The structure's symmetry forbids piezoelectricity.", "The remaining notes are on the crystal's structure and ground state.", "At its size, the gap in r²SCAN+rVV10 is typically 20 to 40% too narrow, by our tests, and can be under half the real one."]}, "run_times": {"this_property": ["r²SCAN+rVV10 finite-difference Γ-point phonons with their ground state (10 atoms, 96 k-points): 68 s on 16 vCPUs (Intel Xeon).", "r²SCAN DFPT permittivity and Born charges with their ground state (10 atoms, 96 k-points, further k-points of its own for the field's response): 22 s on 16 vCPUs (AMD EPYC).", "Together these used 24 vCPU-minutes."]}}